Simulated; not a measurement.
{"material": "amorphous Ti₀.₆Ba₀.₄O₁.₆ on GaN", "family": "amorphous insulators on GaN and silicon carbide", "design": {"channel": "GaN", "host": "Ti", "guest": "Ba", "share": 0.4, "nitrogen": 0}, "what": "one cell of amorphous Ti₀.₆Ba₀.₄O₁.₆", "formula": "Ba15Ti23O61", "method": "Quenched from the melt with the learned potential PET-MAD, which also gave the vibrations, and relaxed with its cell in r²SCAN (our DFT code). The gap with vibrations is from one snapshot, so its difference from the gap at rest is noisy. A gap is at Γ. It passes over one filled level for every 20 anions, and up to as many empty ones that are spread over fewer than ten atoms. The optical permittivity is from r²SCAN in VASP.", "check_against_measurements": {"summary": "Barriers for holes were compared with 18 photoemission values from three groups, mostly of simple oxides on GaN. A change of insulator within one group's values was 0.63 eV off, against 1.03 eV for predicting no change, but among the metal oxides alone it was hardly better than predicting no change. Barriers for electrons failed the same check (1.6 eV off, no better than no change), and oxynitrides, the interface's own dipole and the other properties are unchecked.", "properties": {"barrier for holes": {"bar": "missed, with an error in a change of 0.63 eV, where 0.5 was allowed and predicting no change gives 1.03", "least_change_taken_as_resolved": "0.65 eV"}}, "failed": {"barrier for electrons": "an error in a change of 1.63 eV, against a bar of 0.50 and 1.60 for predicting no change"}}, "known_limit": "Against 12 measured cases on GaN and SiC, ten of this method's conduction edges were within about 0.8 eV, as often high as low. MgO's was about 3 eV too low, and that of an oxide of Al and Ti 1.5 eV too high. So a change in the barrier for electrons between insulators was no better than predicting none.", "caveats": ["By our own rule, a cell is partly crystallised if its cations' strongest Bragg peak is over half a perfect crystal's. Glassy ones have 0.15 to 0.4 of it, and some lie between.", "The hybrid's gaps of these glasses can miss those of real films by about 2 eV either way. Silica's is 9.9 eV against a measured 8.9 (Afanas'ev and Stesmans, 2000), and MgO's barriers on GaN are 2.3 eV for holes and 0.1 for electrons, against a measured 1.2 and 2.8 (Supardan and colleagues, 2019)."], "quench_ps": 14.1, "partly_crystallised": false, "density_g_cm3": 4.359, "optical_permittivity_zz": 3.987, "gap_ev": {"r2scan": 3.325, "hse06": 4.161, "dielectric_dependent_pbe0": 4.936, "dielectric_dependent_pbe0_with_vibrations": 5.193}, "cations": {"Ba": {"anions_around": 6.867, "median_bond_angstrom": 2.754}, "Ti": {"anions_around": 5.174, "median_bond_angstrom": 1.918}}, "largest_force_left_ev_angstrom": 0.029, "structure_from_learned_potential": {"lattice_angstrom": [[11.672, 0.0, 0.0], [0.0, 11.672, 0.0], [0.0, 0.0, 11.672]], "sites_fractional": [["Ba", 0.8332, 0.7457, 0.1744], ["Ba", 0.8323, 0.9634, 0.8889], ["Ba", 0.0935, 0.3192, 0.849], ["Ti", 0.137, 0.8172, 0.1462], ["Ti", 0.5843, 0.8907, 0.1353], ["O", 0.502, 0.9226, 0.8928], ["O", 0.4521, 0.9885, 0.1115], ["Ba", 0.8576, 0.12, 0.4083], ["O", 0.3928, 0.188, 0.0539], ["O", 0.943, 0.2324, 0.6007], ["O", 0.2091, 0.9525, 0.2132], ["O", 0.4428, 0.1319, 0.8114], ["O", 0.1918, 0.6793, 0.6207], ["Ba", 0.3595, 0.2471, 0.4361], ["O", 0.9135, 0.5293, 0.2412], ["O", 0.2988, 0.9763, 0.9702], ["O", 0.7002, 0.3197, 0.5997], ["O", 0.6891, 0.5699, 0.993], ["Ti", 0.2203, 0.7741, 0.7403], ["O", 0.8991, 0.4147, 0.7619], ["Ti", 0.7689, 0.8558, 0.5806], ["O", 0.3281, 0.1255, 0.6088], ["Ba", 0.9677, 0.6169, 0.6644], ["O", 0.6167, 0.1249, 0.9719], ["Ti", 0.356, 0.34, 0.0074], ["O", 0.5747, 0.4925, 0.5701], ["Ti", 0.9859, 0.83, 0.4072], ["Ti", 0.0388, 0.7595, 0.9291], ["O", 0.5092, 0.7108, 0.6046], ["O", 0.269, 0.7627, 0.0865], ["O", 0.7133, 0.9016, 0.7136], ["O", 0.6813, 0.7757, 0.46], ["O", 0.0453, 0.688, 0.0741], ["Ti", 0.5736, 0.3922, 0.6977], ["O", 0.0602, 0.9016, 0.0332], ["Ti", 0.4723, 0.0618, 0.9485], ["Ti", 0.6178, 0.9105, 0.3798], ["O", 0.7082, 0.983, 0.4969], ["O", 0.7491, 0.6858, 0.6455], ["O", 0.6003, 0.7908, 0.2548], ["Ti", 0.8355, 0.2939, 0.6921], ["O", 0.0078, 0.1098, 0.2292], ["O", 0.3445, 0.7531, 0.845], ["O", 0.6428, 0.0047, 0.2524], ["Ba", 0.6141, 0.2211, 0.1948], ["Ba", 0.8999, 0.498, 0.0181], ["Ti", 0.8844, 0.5318, 0.389], ["O", 0.6528, 0.3253, 0.8272], ["Ti", 0.1475, 0.0222, 0.9153], ["O", 0.7234, 0.5389, 0.4171], ["O", 0.8203, 0.183, 0.8064], ["Ba", 0.2954, 0.8122, 0.4264], ["O", 0.9712, 0.4408, 0.4851], ["O", 0.252, 0.4078, 0.0864], ["O", 0.4937, 0.4194, 0.0416], ["O", 0.0982, 0.9553, 0.4171], ["O", 0.9342, 0.6731, 0.433], ["Ti", 0.0906, 0.3264, 0.5115], ["Ti", 0.6632, 0.389, 0.4455], ["Ti", 0.9896, 0.1604, 0.0711], ["O", 0.1769, 0.314, 0.6395], ["O", 0.1073, 0.1821, 0.4339], ["O", 0.2707, 0.8869, 0.6494], ["O", 0.3389, 0.6141, 0.3545], ["O", 0.2738, 0.1453, 0.2655], ["Ba", 0.3405, 0.5317, 0.5623], ["Ti", 0.3749, 0.825, 0.9793], ["Ti", 0.1314, 0.0747, 0.3134], ["Ti", 0.6341, 0.6484, 0.5489], ["O", 0.4412, 0.3241, 0.6611], ["O", 0.7584, 0.3062, 0.3604], ["O", 0.0904, 0.7655, 0.2901], ["O", 0.7066, 0.8738, 0.0485], ["O", 0.7248, 0.3473, 0.028], ["O", 0.8813, 0.8914, 0.3263], ["O", 0.8926, 0.7423, 0.8956], ["O", 0.4974, 0.7627, 0.0512], ["O", 0.0097, 0.1014, 0.9167], ["Ti", 0.6144, 0.4472, 0.9439], ["Ba", 0.4905, 0.5941, 0.2109], ["Ba", 0.1618, 0.5294, 0.2485], ["Ti", 0.2964, 0.0688, 0.1279], ["O", 0.1098, 0.8872, 0.8209], ["O", 0.536, 0.3612, 0.3649], ["O", 0.9274, 0.8684, 0.5644], ["O", 0.1111, 0.6639, 0.8329], ["O", 0.0011, 0.3067, 0.0547], ["O", 0.5505, 0.5089, 0.806], ["Ba", 0.4829, 0.9575, 0.6579], ["Ba", 0.1057, 0.0403, 0.6256], ["O", 0.4792, 0.9377, 0.428], ["Ba", 0.6234, 0.7265, 0.8447], ["O", 0.3124, 0.3337, 0.8593], ["Ti", 0.7361, 0.2195, 0.9373], ["Ti", 0.3328, 0.2118, 0.7337], ["O", 0.1961, 0.3994, 0.4276], ["O", 0.1647, 0.1202, 0.0571], ["O", 0.831, 0.1429, 0.0468], ["O", 0.2062, 0.1247, 0.8088]]}, "structure_after_r2scan": {"lattice_angstrom": [[11.862, -0.155, -0.112], [-0.155, 11.484, -0.124], [-0.112, -0.124, 11.573]], "sites_fractional": [["Ba", 0.7715, 0.7092, 0.2252], ["Ba", 0.8328, 0.9572, 0.9091], ["Ba", 0.089, 0.3243, 0.8453], ["Ti", 0.1354, 0.8024, 0.1413], ["Ti", 0.5764, 0.8936, 0.136], ["O", 0.4955, 0.9265, 0.8932], ["O", 0.4487, 0.9925, 0.1145], ["Ba", 0.864, 0.1255, 0.3985], ["O", 0.3952, 0.1925, 0.0644], ["O", 0.9401, 0.2297, 0.6053], ["O", 0.2068, 0.949, 0.2098], ["O", 0.4331, 0.1413, 0.8193], ["O", 0.1833, 0.6792, 0.6096], ["Ba", 0.3881, 0.2193, 0.4378], ["O", 0.9038, 0.5098, 0.2336], ["O", 0.2964, 0.9777, 0.9692], ["O", 0.6985, 0.3197, 0.602], ["O", 0.6912, 0.5779, 0.9992], ["Ti", 0.2157, 0.7744, 0.7322], ["O", 0.8949, 0.4163, 0.763], ["Ti", 0.7713, 0.8643, 0.5791], ["O", 0.3214, 0.1234, 0.6136], ["Ba", 0.9608, 0.6193, 0.6545], ["O", 0.6171, 0.124, 0.9743], ["Ti", 0.3585, 0.344, 0.0168], ["O", 0.5789, 0.4941, 0.5689], ["Ti", 0.9872, 0.8125, 0.3985], ["Ti", 0.0387, 0.757, 0.9173], ["O", 0.5118, 0.7182, 0.6003], ["O", 0.272, 0.7579, 0.0868], ["O", 0.7218, 0.9116, 0.715], ["O", 0.6784, 0.786, 0.4517], ["O", 0.0474, 0.6809, 0.0632], ["Ti", 0.5751, 0.3918, 0.7004], ["O", 0.0696, 0.896, 0.024], ["Ti", 0.4675, 0.0689, 0.9512], ["Ti", 0.6101, 0.9275, 0.3837], ["O", 0.7168, 0.9942, 0.4935], ["O", 0.7463, 0.6936, 0.6401], ["O", 0.5669, 0.8018, 0.2619], ["Ti", 0.8336, 0.2885, 0.6929], ["O", 0.0091, 0.107, 0.2257], ["O", 0.3383, 0.749, 0.8384], ["O", 0.6433, 0.014, 0.2554], ["Ba", 0.618, 0.2287, 0.1863], ["Ba", 0.902, 0.509, 0.006], ["Ti", 0.8809, 0.4967, 0.3797], ["O", 0.651, 0.323, 0.8275], ["Ti", 0.1457, 0.0229, 0.9169], ["O", 0.7226, 0.5486, 0.4141], ["O", 0.8173, 0.1782, 0.8079], ["Ba", 0.2971, 0.8179, 0.4221], ["O", 0.004, 0.4355, 0.4631], ["O", 0.2817, 0.4295, 0.1108], ["O", 0.502, 0.4164, 0.042], ["O", 0.0994, 0.9472, 0.4141], ["O", 0.9287, 0.6581, 0.4196], ["Ti", 0.1117, 0.3217, 0.5086], ["Ti", 0.6676, 0.3983, 0.4546], ["Ti", 0.994, 0.1685, 0.0721], ["O", 0.1852, 0.3115, 0.6494], ["O", 0.1031, 0.1753, 0.436], ["O", 0.2735, 0.8877, 0.6467], ["O", 0.3297, 0.6137, 0.362], ["O", 0.2693, 0.1438, 0.2709], ["Ba", 0.3454, 0.5351, 0.5685], ["Ti", 0.3699, 0.8253, 0.9733], ["Ti", 0.1304, 0.0654, 0.311], ["Ti", 0.6329, 0.6559, 0.5414], ["O", 0.4403, 0.3258, 0.6647], ["O", 0.7931, 0.3429, 0.3812], ["O", 0.1008, 0.7525, 0.2885], ["O", 0.7019, 0.8621, 0.0632], ["O", 0.7291, 0.3535, 0.0269], ["O", 0.8907, 0.8749, 0.3102], ["O", 0.8957, 0.7363, 0.8758], ["O", 0.4925, 0.7643, 0.0424], ["O", 0.0089, 0.1017, 0.9201], ["Ti", 0.6196, 0.4495, 0.947], ["Ba", 0.4394, 0.6009, 0.1857], ["Ba", 0.1478, 0.5143, 0.2693], ["Ti", 0.2952, 0.0675, 0.1311], ["O", 0.1084, 0.8845, 0.8106], ["O", 0.5562, 0.342, 0.3658], ["O", 0.9259, 0.8641, 0.5568], ["O", 0.109, 0.6565, 0.8247], ["O", 0.0146, 0.3173, 0.0595], ["O", 0.5566, 0.512, 0.8071], ["Ba", 0.4805, 0.9638, 0.6666], ["Ba", 0.0986, 0.0344, 0.6238], ["O", 0.4794, 0.9721, 0.4362], ["Ba", 0.6264, 0.7314, 0.8457], ["O", 0.3044, 0.3408, 0.8711], ["Ti", 0.7367, 0.2196, 0.9363], ["Ti", 0.3215, 0.2191, 0.734], ["O", 0.2267, 0.3796, 0.433], ["O", 0.168, 0.1245, 0.0572], ["O", 0.8349, 0.1539, 0.0494], ["O", 0.2005, 0.1263, 0.8102]]}, "run_times": ["r²SCAN and HSE06 on the channel's crystal in our DFT code (4 atoms): 11 s on 16 vCPUs (Intel Xeon).", "melt, quench and vibrations of the glass with PET-MAD, 6 runs (99 atoms): 2,505 to 2,643 s each on 4 vCPUs (AMD EPYC).", "r²SCAN relaxation of the glass in our DFT code, 6 runs (99 atoms): 275 to 1,051 s each on 16 vCPUs (Intel Xeon).", "levels of the glass in our DFT code, once with HSE06 and twice with dielectric-dependent PBE0, 6 runs (99 atoms): 404 to 877 s each on 16 vCPUs (Intel Xeon).", "melt and quench of the insulator on the channel with PET-MAD, 10 runs (281 atoms): 1,150 to 4,694 s each on 16 vCPUs (AMD EPYC).", "r²SCAN relaxation of the stack in our DFT code, 10 runs (371 atoms): 563 to 2,045 s each on 16 vCPUs (Intel Xeon)."]}